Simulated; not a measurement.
{"formula": "CuMoF6", "space_group": "P-1", "property": "relaxed structure and formation energy", "method": {"name": "r²SCAN+U (U = 2.7 eV on Mo)", "program": "dft", "known_error": "On oxides and halides with a U in our tests, it missed measured formation enthalpies by 0.03 eV per atom and volumes by 1% on average. Its competing phases and elements may have used any of our builds. Put on one zero, their energies agreed within 0.13 meV per atom in nine of ten, but about one magnetic run in fifty ended in another state."}, "notes": ["A learned potential took the relaxation's first steps, and DFT finished it. No distortion of lower symmetry was looked for, except any that an order of spins or orbitals brings, so the crystal may be unstable against one.", "The hull is built from a list of measured and predicted phases of these elements, in the same method. Most of those were relaxed by a learned potential and then loosely by DFT, which in a few left the potential's cell as it was.", "The energies of the metals with a U, and of O₂, F₂ and Cl₂, each have a shift that is fitted to measured formation enthalpies.", "In our tests on fluorides of Cr and Co, the method favoured the metal's higher valence by about 0.2 eV per metal atom, which bears on the energy above the hull.", "A label such as F1 counts that element's sites, in the structure's order.", "The formation energy is relative to fcc Cu, Mo's fitted energy and F₂'s fitted energy.", "The gap in r²SCAN+U may be too narrow, but a U on Mo or W can also open a gap in a crystal that is really a metal.", "r²SCAN+U can choose the wrong magnetic order, or give one to a crystal that really has none.", "With a U, an order of the d orbitals can distort a crystal far more than it really does."], "caution": "Some of these results are doubtful; see the notes after them.", "structure": {"cell": {"a": 4.939, "b": 5.073, "c": 5.444, "alpha": 62.46, "beta": 88.77, "gamma": 61.74}, "sites": [["Cu", "1a", 0, 0, 0], ["Mo", "1f", 0.5, 0, 0.5], ["F", "2i", 0.1238, 0.1222, 0.2602], ["F", "2i", 0.2404, 0.1439, 0.7558], ["F", "2i", 0.4115, 0.4669, 0.2615]], "relaxed_in": "r²SCAN+U (U = 2.7 eV on Mo)", "before_relaxation": {"source": "a calculated one from the Materials Project", "space_group": "R-3", "cell": {"a": 5.046, "c": 13.735}, "sites": [["Cu", "3a", 0, 0, 0], ["Mo", "3b", 0, 0, 0.5], ["F", "18f", 0.0082, 0.3613, 0.2471]]}}, "values": {"formation_energy_eV_per_atom": -2.4, "energy_above_hull_meV_per_atom": 0, "band_gap_eV": 0.97, "gap_is_direct": false, "least_direct_gap_eV": 0.99, "density_g_per_cm3": 4.41, "volume_Å3_per_atom": 12.88, "magnetic_order": "ferrimagnetic", "kind_of_order_is_decided_in_this_method": true, "net_moment_μB_per_formula_unit": 1.0, "dimensions_of_bonding": 3, "is_polar": false, "nearest_neighbours_Å": {"Cu–F": 1.89, "Mo–F": 1.92}, "neighbours": {"Cu": "6 F (2 at 1.89, 2 at 1.99 and 2 at 2.20 Å) [CuF₆ octahedron, uneven bonds]", "Mo": "6 F (2 at 1.92, 2 at 1.95 and 2 at 2.02 Å) [MoF₆ octahedron]", "F1": "1 Mo at 1.95 Å and 1 Cu at 1.99 Å (Mo–F–Cu 141°)", "F2": "1 Cu at 1.89 Å and 1 Mo at 2.02 Å (Cu–F–Mo 137°)", "F3": "1 Mo at 1.92 Å and 1 Cu at 2.20 Å (Mo–F–Cu 139°)"}, "shortest_distances_of_other_pairs_Å": {"Cu–Mo": 3.64}, "lowest_mixture_of_other_formulas": [{"formula": "CuF2", "space_group": "P2_1/c", "share_of_atoms": 0.375, "formation_energy_eV_per_atom": -1.847, "structure_is_from": "the Materials Project"}, {"formula": "MoF5", "space_group": "C2/m", "share_of_atoms": 0.375, "formation_energy_eV_per_atom": -2.623, "structure_is_from": "the Materials Project"}, {"formula": "MoF3", "space_group": "R-3c", "share_of_atoms": 0.25, "formation_energy_eV_per_atom": -2.795, "structure_is_from": "the Materials Project"}], "energy_above_that_mixture_meV_per_atom": -25}, "notes_on_the_results": {"notes": ["The crystal's relaxation began in space group R-3 with 8 atoms in the primitive cell, and didn't keep that symmetry.", "Through its 6 F, Cu shares corners with 6 Mo. Through its 6 F, Mo shares corners with 6 Cu.", "No other structure of this formula was found to lie lower.", "The relaxed crystal is itself among the listed phases, one from the Materials Project, and the Materials Project or the COD lists a sample in that entry's space group, which needn't be the relaxed crystal's.", "Occupations of the d shells' natural orbitals, out of 1 for each spin, with U = 2.7 eV on Mo: Mo, majority 0.96, 0.95, 0.31, 0.26, 0.24 and minority 0.28, 0.25, 0.19, 0.15, 0.13.", "The electrons with a U may settle in several states, and this is the lowest that a search found in this cell. The orbitals with a U have less symmetry than the starting structure, and the atoms were free to follow.", "The band gap is indirect, from Γ to a point near k = (0.24, 0.46, −0.25). Both edges of the gap belong to the majority spin. The least direct gap within one spin lies at a point near k = (0.32, 0.44, 0.66). Here k is in the reciprocal axes of the conventional cell."]}, "run_times": {"relaxation_and_ground_state": ["The learned potential PET-MAD, first guess at the structure, which DFT may not use (8 atoms): 17 s on 4 vCPUs (Intel Xeon).", "r²SCAN+U single point (8 atoms, 98 k-points, spin-polarised): 16 s on 4 vCPUs (Intel Xeon).", "r²SCAN+U search for the lowest filling of the orbitals, 3 runs (8 atoms, spin-polarised, light settings): from 15 s (3×3×3 k-mesh) to 2.1 min (25 k-points) on 4 vCPUs (Intel Xeon), summing to 3.6 min.", "r²SCAN+U single point, 17 runs (8 atoms): from 9 s (5×5×5 k-mesh, light settings) to 98 s (98 k-points, spin-polarised) on 4 vCPUs (Intel Xeon), summing to 6.8 min.", "r²SCAN+U single point, 13 runs (spin-polarised): from 7 s (16 atoms, 72 k-points, light settings) to 33 s (16 atoms, 192 k-points) on 16 vCPUs (Intel Xeon), summing to 3.8 min.", "r²SCAN+U relaxation, 2 runs (8 atoms, spin-polarised, 11 steps): 32 s (210 k-points) and 82 s (432 k-points) on 16 vCPUs (Intel Xeon).", "r²SCAN+U single point with band energies, 3 runs (8 atoms, 384 k-points, spin-polarised): from 18 s (bands at 38 k-points) to 37 s (bands at 655 k-points) on 16 vCPUs (Intel Xeon), summing to 77 s.", "Together these used 2.6 vCPU-hours."]}}